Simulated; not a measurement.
{"formula": "Cs3Y(PO4)2", "space_group": "P2_1", "property": "point defect", "of": {"defect": "interstitial Cs"}, "method": {"name": "r²SCAN supercell at one k-point, searched from several starting structures in PBEsol, corrected for its size, and set against HSE06's band edges", "program": "VASP 6.6.1, with our DFT code for the band edges and the permittivity, and pydefect 0.10.1 for the correction"}, "notes": ["Charges from +1 to −1 were calculated, in a supercell of 56 atoms whose images lie 10.3 Å apart. There, at one mean-value k-point, away from Γ, VASP relaxed six defect structures with PBEsol, and then, with r²SCAN, the best at each charge that the defect held. A relaxation stops, often at its first step in the second functional, once it is predicted to gain under 4 meV more in the first or 8 meV in the second, and that gain is counted. One that runs out of steps may have up to 50 meV left. The size correction (after Kumagai and Oba) uses a static permittivity of 7.4 to 8.8 by axis.", "Only its likeliest places were calculated, so a lower one may have been missed. Only the nearest neighbours are listed, so longer bonds may be left out.", "The remaining notes are on the crystal's structure and ground state.", "The gap in r²SCAN is typically 20 to 30% too narrow, by our tests."], "caution": "Some of these results are doubtful; see the notes after them.", "values": {"stable_charges": null, "transition_levels": null, "formation_energy_with_fermi_level_at_valence_band_top_eV": null, "formation_energy_with_fermi_level_in_mid_gap_eV": null}, "structure": {"cell": {"a": 10.253, "b": 10.378, "c": 10.591, "beta": 107.64}, "sites": [["Cs", "2a", 0.0099, 0, 0.2952], ["Cs", "2a", 0.0315, 0.35, 0.1659], ["Cs", "2a", 0.2728, 0.0624, 0.0662], ["Cs", "2a", 0.2811, 0.4776, 0.5184], ["Cs", "2a", 0.332, 0.5965, 0.9572], ["Cs", "2a", 0.4768, 0.8974, 0.7207], ["Y", "2a", 0.1587, 0.1453, 0.6628], ["Y", "2a", 0.3428, 0.79, 0.3361], ["P", "2a", 0.0978, 0.6704, 0.1491], ["P", "2a", 0.1334, 0.7984, 0.5762], ["P", "2a", 0.3627, 0.1351, 0.4261], ["P", "2a", 0.3991, 0.2735, 0.8464], ["O", "2a", 0.0119, 0.2486, 0.4992], ["O", "2a", 0.0228, 0.1529, 0.7928], ["O", "2a", 0.0565, 0.616, 0.0089], ["O", "2a", 0.1149, 0.9369, 0.6248], ["O", "2a", 0.1422, 0.8146, 0.1547], ["O", "2a", 0.201, 0.7119, 0.6939], ["O", "2a", 0.2185, 0.8039, 0.4783], ["O", "2a", 0.2282, 0.6024, 0.2411], ["O", "2a", 0.2672, 0.3391, 0.7559], ["O", "2a", 0.2795, 0.1238, 0.5238], ["O", "2a", 0.2908, 0.2207, 0.3088], ["O", "2a", 0.3634, 0.1266, 0.8314], ["O", "2a", 0.3854, 0.9982, 0.3764], ["O", "2a", 0.434, 0.3152, 0.9904], ["O", "2a", 0.4785, 0.8002, 0.2072], ["O", "2a", 0.4942, 0.6908, 0.4988]], "relaxed_in": "r²SCAN", "starting_structure": "a measured one from the Crystallography Open Database"}, "ground_state": {"method": "r²SCAN", "program": "our DFT code", "energy_above_hull_meV_per_atom": 0, "magnetic_order": "none"}, "notes_on_the_results": {"notes": ["The band edges are HSE06's, by our DFT code, 6.3 eV apart. Aligned by the mean electrostatic potential, HSE06's valence-band top lies 0.81 eV below r²SCAN's, and its conduction-band bottom 0.16 eV above r²SCAN's, whose gap is 5.28 eV with the supercell's settings. Unless it is said below, a deep level stays put while those edges move, so its depth changes by that edge's shift.", "The defect's levels aren't settled, since at a charge of −1 the whole cell rearranged. Started from the same rearrangement, the perfect supercell gains nothing that matters in PBEsol, so the rearrangement is the defect's own, and reaches too far for this cell.", "The study goes on without counting those runs of the defect, so none of the numbers below is settled. That leaves no calculated state at a charge of −1, though one there may be stable. It may lie far lower, so any formation energy below may be far too high, and any charge beyond those that were calculated is a guess. As the Fermi level rises through the gap, the defect's charge goes from +1 to 0. (+1/0) lies 5.98 eV above the valence-band top and 0.28 eV below the conduction-band bottom: its electron traps itself on and around one P (one with 4 O neighbours). That comes from the closed shell's own orbital, counted from the band edge, which avoids the self-interaction that spreads such a carrier. This level moves with that edge, so HSE06's shift is no part of its depth. In our tests an electron that spreads this far over its neighbours came out up to 1 eV deeper than in HSE06, where that charge often wasn't stable.", "At a charge of +1, it has 7 O at 2.82 to 3.22 Å, 2 P at 3.27 to 3.34 Å and 1 Cs at 3.29 Å, and one Cs atom has moved 0.9 Å away from it. At a charge of 0 the defect has the trapped electron. 26% of its orbital is on one P, with 56% in all on three O nearby. The P's 4 bonds to O, of 1.52 to 1.56 Å, lengthen by between 0.07 and 0.14 Å. The P moves 0.27 Å relative to those neighbours.", "Formation energy, not settled: 0.14 eV with the Fermi level in mid-gap (−2.99 eV at the valence-band top and 2.99 eV at the conduction-band bottom), under the conditions of growth that favour the defect most, with a chemical potential, counted from the element at 0 K, of −0.72 eV for Cs, in equilibrium with solid Cs₃PO₄ from the Materials Project, solid Cs₂P₃ from the Materials Project and solid Y₂O₃ from the Materials Project. Under the conditions that favour it least, it costs 2.18 eV more. Where the energy is below zero, the defect would form until it had moved the Fermi level.", "At a charge of 0 the defect can capture a hole from the valence-band top, which frees 5.98 eV. Its luminescence isn't settled, since its levels aren't, so these numbers are only for information. The atoms then move, by 4.2 amu^½ Å in mass-weighted distance, and give 2.76 eV to phonons, so the emission peaks at 3.22 eV. Of that relaxation, 0.42 eV is the correction for the cell's size, mostly for the ions' polarisation beyond it. The motion and its forces are only those within the cell. By the forces that set off that motion, the phonons' mean energy is 71 meV, and so the Huang–Rhys factor is 39. That makes the band 1.04 eV wide at half its height in the cold, and 1.11 eV at 300 K. The two states' parabolas cross 0.94 eV up, which is the classical barrier to capture without light. Any error in HSE06's gap passes into these energies.", "At a charge of −1 at least one starting structure didn't settle, or rearranged the whole cell, and is left out.", "These further numbers aren't settled. A state at a charge of −1 isn't counted, since the whole cell rearranged. If it is counted, then by r²SCAN's own states, at +1, 0 and −1, without the trapped one, the uncounted state at a charge of −1 misses being stable by 0.39 eV. A carrier in a wide orbital is counted from its band edge there, and moves with it from r²SCAN to HSE06. The energy of so spread an electron depends on the cell. At its one k-point, the perfect crystal's lowest empty level lies 0.38 eV above the conduction-band bottom."], "on_the_method": {"known_error": "This sort of defect wasn't checked systematically, but donors' levels deeper than 0.1 eV were 0.4 eV from measured ones on average, and anion vacancies' 0.6 eV; formation energies were 0.5 eV off for Schottky and Frenkel pairs, nearly all in halides, and a like calculation of neutral oxygen vacancies was 0.8 eV off."}}, "run_times": {"this_property": ["Our DFT code, r²SCAN single point (56 atoms, 12 k-points): 16 s on 16 vCPUs (AMD EPYC).", "Our DFT code, HSE06 single point with band energies (56 atoms, 6 k-points, bands at 1 k-point): 6.7 min on 32 vCPUs (Intel Xeon).", "Our DFT code, r²SCAN single point with band energies (56 atoms, 3×3×3 k-mesh, bands at 4 k-points): 20 s on 16 vCPUs (AMD EPYC).", "Our DFT code, r²SCAN DFPT Γ-point phonons, permittivity and Born charges with their ground state (56 atoms, 12 k-points, further k-points of its own for the field's response): 5.5 min on 16 vCPUs (AMD EPYC).", "pydefect, finite-size charge corrections, 14 runs: 2 to 3 s each on 4 vCPUs, summing to 36 s.", "Its runs, timed or not, include those on the perfect crystal, and any on an element, but not those behind its hull of competing phases."]}}